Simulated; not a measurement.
{"property": "migration barrier of a dopant or an impurity", "host": "W", "host_structure": "bcc", "guest": "In", "defect": "In on a site of W, paired with a vacancy of W", "definition": "The highest point of the lowest path that was found on which the guest can travel without end in at least one direction, counted from the defect's lowest form (a form is a relaxed local minimum). As for diffusion in equilibrium, the path needn't pass through that form, though a guest that starts there has to get out of it first. Only paths on which the vacancy stays within 4.5 Å of the guest's site count, so the path has any way that the vacancy needs round the guest as well as their exchange. It leaves out the energy to form the vacancy.", "method": "Plane-wave PAW DFT in our DFT code, on the host's r²SCAN lattice, with the supercell fixed and all atoms free. Forms were relaxed from many starts and joined by climbing-image elastic bands, in r²SCAN at 420 eV, in 128 sites with 2×2×2 k-points. In all it took 11 relaxations and 11 bands in r²SCAN. r²SCAN's barrier is from single points on the deciding structures, at 520 eV with 4×4×4 k-points. It has no spin polarisation. There is no zero-point, thermal, spin–orbit or added dispersion term.", "known_errors": "r²SCAN missed 10 measured activation energies of solutes in Cu and Al by 0.23 eV on average (at worst 0.56 too low). No other host was checked. The search can miss a lower form or path. A second one, with other random starts and twice the effort, moved 3 of 97 barriers by over 0.1 eV. VASP, on the same structures, came within 0.02 eV of 18 r²SCAN barriers of closed-shell defects in hosts with a gap, on average, and 0.11 at worst.", "migration_barrier_eV": {"r2SCAN": 2.23}, "r2SCAN_barrier_is_for_travel": "in all three dimensions", "highest_hop_in_which_the_guest_moves": {"top_over_the_lowest_form_eV": {"r2SCAN": 0.52}, "top_over_its_own_lower_end_in_r2SCAN_as_relaxed_eV": 0.53}, "diffusion_by_thermal_vacancies": {"about": "The activation energy is the formation energy, less the binding (positive if they attract), plus the migration barrier, all in r²SCAN.", "r2SCAN_vacancy_formation_eV": 3.67, "r2SCAN_binding_of_the_lowest_pair_eV": 0.78, "r2SCAN_activation_energy_eV": 5.12}, "directions": {"about": "These are r²SCAN's as relaxed, and those by extent count from form A. Directions and planes are in the conventional cell, and stand for their equivalents, which together may span more dimensions than one path does. All but the lowest had a lighter search, and so are upper bounds.", "r2SCAN_barriers_by_extent_of_travel_eV": {"in all three dimensions": 2.06}}, "path": {"about": "Structures and energies here are r²SCAN's as relaxed, before the final single points, and energies count from form A. A letter stands for all of a form's copies by symmetry, and a hop may be taken either way. Up to five of the lowest forms are listed, with those on the path. Other atoms than those named may lie well off their sites.", "forms": {"A": {"r2SCAN_energy_eV": 0.0, "is": "In 0.3 Å from a site of W, with a site of W empty 2.7 Å from its own. Nearest to the guest are 10 W at 2.75 to 3.05 Å and 3 W at 3.33 Å."}, "B": {"r2SCAN_energy_eV": 0.76, "is": "In on a site of W, with a site of W empty 4.5 Å from its own. Nearest to the guest are 8 W at 2.81 to 2.82 Å and 6 W at 3.14 to 3.17 Å."}, "C": {"r2SCAN_energy_eV": 0.86, "is": "In on a site of W, with a site of W empty 3.2 Å from its own. Nearest to the guest are 8 W at 2.79 to 2.84 Å and 5 W at 3.14 to 3.21 Å."}}, "hops": [{"hop": 1, "between": ["A", "B"], "largest_moves": "W by 2.7 Å", "r2SCAN_energies_along_it_eV": [0.0, 0.71, 1.71, 1.95, 2.06, 1.78, 1.22, 0.76], "is_the_highest": true}, {"hop": 2, "between": ["A", "A"], "largest_moves": "In by 2.1 Å", "r2SCAN_energies_along_it_eV": [0.0, 0.3, 0.53, 0.49, 0.15, 0.0]}], "a_sequence_of_hops_that_repeats": [1, 1, 2], "at_the_highest_saddle": "Nearest to the guest are 14 W at 2.77 to 3.27 Å."}, "r2SCAN_as_relaxed_by_sites_in_the_supercell_eV": {"128": 2.06}, "structures": {"about": "The cells are the host's r²SCAN ones. The atoms are those within 4.5 Å of the guest, in Å from it, as r²SCAN relaxed them. The saddle needn't lie beside the lowest form.", "space_group": "Im-3m (229)", "conventional_cell_ang": [[3.169, 0.0, 0.0], [0.0, 3.169, 0.0], [0.0, 0.0, 3.169]], "supercell_ang": [[0.0, 12.676, 0.0], [12.676, 0.0, 0.0], [0.0, 0.0, -12.676]], "lowest_form": ["In 0.00 0.00 0.00", "W 1.46 -1.82 -1.46", "W 1.46 1.46 1.82", "W -1.82 1.46 -1.46", "W -1.77 -1.77 -1.43", "W 1.43 -1.77 1.77", "W -1.77 1.43 1.77", "W 2.98 -0.17 0.17", "W -0.17 -0.17 -2.98", "W -0.17 2.98 0.17", "W -1.76 -1.76 1.76", "W -0.18 -3.32 0.18", "W -0.18 -0.17 3.32", "W -3.32 -0.17 0.17", "W 2.98 -0.17 -2.98", "W 2.98 2.98 0.17", "W -0.17 2.98 -2.98"], "highest_saddle": ["In 0.00 0.00 0.00", "W 1.51 -1.75 -1.51", "W 1.53 1.53 1.74", "W -1.75 1.53 -1.53", "W -1.71 1.50 1.71", "W 1.50 -1.71 1.74", "W -1.74 -1.71 -1.50", "W -1.71 -1.70 1.71", "W -0.09 3.04 0.09", "W -0.17 -0.13 -3.08", "W 3.08 -0.14 0.17", "W 2.11 0.88 -2.11", "W -0.11 -3.25 0.11", "W -0.11 -0.10 3.26", "W -3.26 -0.10 0.11", "W -0.09 3.04 -3.05", "W 3.05 3.04 0.09", "W -0.12 -3.28 -3.06", "W 3.06 -3.28 0.12"]}, "warnings_in_any_run_including_those_set_aside": {"cutoff_below_recommended": "The cutoff of 420 eV is below the recommended 500 eV.", "neb_electronic_states": "The barrier may be based on energies from two different electronic states."}, "run_times": ["a stretch of the search, which is many r²SCAN relaxations and elastic bands, in our DFT code, 2 runs (127 atoms): 2,223 to 6,208 s each on 32 vCPUs (AMD EPYC).", "r²SCAN single point, at the higher cutoff and on the finer mesh, in our DFT code, 3 runs (127 atoms): 319 to 357 s each on 16 vCPUs (AMD EPYC).", "r²SCAN single point, at the higher cutoff and on the finer mesh, in our DFT code, 3 runs (127 atoms): 351 to 507 s each on 32 vCPUs (AMD EPYC).", "r²SCAN relaxation and single point of a cell without the pair, in our DFT code, 3 runs (127 to 128 atoms): 449 to 508 s each on 16 vCPUs (AMD EPYC).", "r²SCAN relaxation and single point of a cell without the pair, in our DFT code, 3 runs (127 to 128 atoms): 595 to 635 s each on 32 vCPUs (AMD EPYC)."]}